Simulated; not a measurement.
{"molecule": "Ru(EtCp)2", "what": "The cross section and rate for the ionisation of bis(ethylcyclopentadienyl)ruthenium by electrons, with its polarisability, in the gas", "formula": "C14H18Ru", "ligands": {"EtCp": "ethylcyclopentadienyl"}, "about": "Each species is calculated as one molecule in vacuum, in its lowest form found. Molecules are chosen to fill series, and some have never been made.", "series": ["The ions of M(EtCp)2, in the gas", "The ions of Ru(EtCp)X, in the gas", "The ions of RuX2, in the gas", "The ions of Ru(EtCp)₂₋ₙ(dmpd)ₙ, in the gas", "The ions of Ru(EtCp)₂₋ₙMeₙ, in the gas"], "method": {"structure": "The lowest form found of the neutral, a singlet, from starts that the learned potential OrbMol-v2 proposed. It was relaxed in ωB97X-D3(BJ), in PySCF.", "cross_section": "The binary-encounter-Bethe (BEB) model of Kim and Rudd (Phys. Rev. A 50, 3954), a formula with no fitted constant, on the binding and kinetic energies of Hartree–Fock orbitals from PySCF 2.15.1. Those are in def2-TZVP. The level with the largest share (96%) of the orbital that ωB97X-D3(BJ)'s ion lacks is moved to ωB97M-V's vertical ionisation energy, as is any that lies above that, and the others keep Hartree–Fock's energies, which are often too deep. The rates depend strongly on those levels, so they're rougher than the peak. It's the total over all the ions that a collision gives, but leaves out excitation followed by autoionisation. Orbitals of like energies are listed together. Atoms beyond Ne have that basis uncontracted, and SBKJC core potentials, after Huo and Kim (Chem. Phys. Lett. 319, 576). Ionisation from those cores is left out.", "on_G₀W₀'s_levels": "The same sum, on ωB97X-D3(BJ)'s orbitals in that basis, with their binding energies from PySCF's G₀W₀ (density-fitted, by analytic continuation), and with no level moved. Each estimates a band of the photoelectron spectrum, without spin–orbit coupling, though beyond about 20 eV a real band often breaks up into satellites. Levels that DFT puts deeper than 40 eV only keep DFT's energies, and are marked so. A level's make-up is Löwdin's, in the free atoms' orbitals.", "dipole_and_polarisability": "ωB97M-V without its VV10 term, in PySCF, with all electrons in x2c-TZVPPall and diffuse functions. The polarisability is the electronic part alone, from the dipole in small static fields."}, "checks_against_measurements": ["On 1 measured peak cross section of a transition metal's compound, BEB on Hartree–Fock's levels is off by 0.30 Å² (2.0%), but that is too few to judge. BEB on G₀W₀'s levels is off by 9.7%.", "The rates, and the cross sections away from the peak, aren't checked.", "On 23 measured first photoelectron bands of transition metals' compounds (mostly closed shells), G₀W₀ is off by a mean of 0.25 eV (2.6%) and at most 0.7 eV, which passes the limit of 5% that was set beforehand. Their deeper levels aren't checked.", "On 16 measured polarisabilities (of hydrides, halides, three metallocenes and OsO4), ωB97M-V is off by a mean of 0.31 Å³ (3.6%), which passes the limit of 6% that was set beforehand, as do its trends. Its mean signed error is -2.2%, and its largest is 0.93 Å³. Its differences between related molecules are 11% off, and 23 of the 23 that are clearly not zero have the right sign."], "doubts": ["Some of these results are doubtful; see the notes after them."], "vertical_ionisation_energy_eV": {"ωB97M-V": 7.05, "PBE0-D3(BJ)": 6.96, "r²SCAN-D4": 6.97, "B2GP-PLYP-D3(BJ)": 7.2}, "Hartree–Fock_orbitals_[binding_eV,kinetic_eV,electrons]": [[8.4, 31.3, 2], [8.7, 29.6, 2], [9.2, 61.6, 4, "moved to the ionisation energy"], [9.9, 63.4, 2], [10.1, 38.8, 2], [10.4, 37.8, 2], [12.8, 31.1, 4], [13.3, 35.5, 6], [13.4, 33.2, 2], [14.0, 28.5, 2], [14.3, 35.1, 4], [14.6, 30.2, 2], [15.0, 33.2, 6], [15.3, 33.1, 2], [15.8, 30.0, 4], [16.3, 25.4, 2], [17.0, 23.2, 2], [18.3, 30.2, 2], [18.7, 32.2, 2], [19.6, 32.4, 4], [20.2, 35.2, 4], [23.0, 35.9, 4], [25.8, 40.6, 6], [26.3, 40.9, 2], [28.5, 36.3, 4], [31.5, 40.1, 2], [32.1, 37.7, 2], [59.0, 59.5, 6], [86.4, 37.1, 2], [305.6, 435.9, 28]], "BEB_cross_section_Å²": {"8 eV": 0.354, "10 eV": 1.73, "12 eV": 3.77, "15 eV": 7.35, "20 eV": 15.2, "30 eV": 26.8, "50 eV": 36.5, "70 eV": 38.5, "100 eV": 37.5, "200 eV": 29.8, "500 eV": 17.5, "1000 eV": 10.6}, "its_peak": {"eV": 74, "Å²": 38.6}, "BEB_rate_coefficient_for_Maxwellian_electrons_m³_per_s": {"kT = 2 eV": {"value": 2.1e-15, "with_the_methods'_highest_and_lowest_ionisation_energies": [2e-15, 2.2e-15]}, "kT = 3 eV": {"value": 1.2e-14, "with_the_methods'_highest_and_lowest_ionisation_energies": [1.2e-14, 1.2e-14]}, "kT = 5 eV": {"value": 6.2e-14, "with_the_methods'_highest_and_lowest_ionisation_energies": [6.1e-14, 6.3e-14]}, "kT = 10 eV": {"value": 2.8e-13, "with_the_methods'_highest_and_lowest_ionisation_energies": [2.8e-13, 2.9e-13]}}, "on_G₀W₀'s_levels": {"G₀W₀_levels_[binding_eV,kinetic_eV,electrons,make-up]": [[7.2, 59.8, 6, "81% Ru 4d"], [8.1, 35.1, 2, "86% C 2p"], [8.5, 31.3, 2, "97% C 2p"], [9.7, 42.2, 2, "65% C 2p, 26% Ru 4d"], [9.9, 41.4, 2, "68% C 2p, 27% Ru 4d"], [11.9, 32.7, 4, "68% C 2p, 29% H 1s"], [12.1, 35.8, 6, "75% C 2p, 21% H 1s"], [12.4, 34.1, 2, "74% C 2p, 23% H 1s"], [13.0, 30.2, 2, "70% C 2p, 26% H 1s"], [13.0, 35.4, 4, "76% C 2p, 20% H 1s"], [13.4, 29.4, 2, "81% C 2p"], [13.5, 34.1, 6, "73% C 2p, 21% H 1s"], [13.9, 34.1, 2, "63% C 2p, 26% H 1s"], [14.5, 30.8, 4, "68% C 2p, 24% H 1s"], [15.1, 26.2, 2, "68% C 2p, 27% H 1s"], [15.6, 23.7, 2, "68% C 2p, 25% H 1s"], [16.6, 32.7, 4, "60% C 2p, 20% H 1s"], [17.5, 32.0, 4, "51% C 2p, 25% H 1s"], [17.8, 35.8, 4, "50% C 2p, 24% C 2s"], [20.3, 36.8, 4, "38% C 2s, 31% C 2p"], [22.2, 41.6, 8, "53% C 2s, 29% C 2p"], [24.5, 37.1, 4, "59% C 2s"], [26.7, 39.6, 4, "64% C 2s, 23% C 2p"], [51.7, 60.2, 4, "98% Ru 4p", "DFT's"], [52.9, 59.1, 2, "96% Ru 4p", "DFT's"], [75.6, 37.4, 2, "94% Ru 4s", "DFT's"], [279.7, 435.5, 28, "99% C 1s", "DFT's"]], "BEB_cross_section_Å²": {"8 eV": 0.413, "10 eV": 2.27, "12 eV": 4.54, "15 eV": 9.68, "20 eV": 19.1, "30 eV": 32.3, "50 eV": 42.5, "70 eV": 44.3, "100 eV": 42.7, "200 eV": 33.5, "500 eV": 19.5, "1000 eV": 11.8}, "its_peak": {"eV": 70, "Å²": 44.3}, "BEB_rate_coefficient_for_Maxwellian_electrons_m³_per_s": {"kT = 2 eV": 2.7e-15, "kT = 3 eV": 1.5e-14, "kT = 5 eV": 7.8e-14, "kT = 10 eV": 3.4e-13}, "agreement": "Its first level, at 7.18 eV, is 1% above ωB97M-V's vertical ionisation energy without its spin–orbit shift. Its peak is 15% above that on Hartree–Fock's levels, and its rate at kT = 3 eV is 27% above theirs."}, "in_ωB97M-V": {"dipole_moment_D": 0.47, "mean_polarisability_Å³": 26.4}, "atoms_in_ωB97X-D3(BJ)_Å": "Ru 0.000 0.000 0.000; C 2.097 -0.541 0.050; C 1.393 -1.299 1.045; C 1.667 -1.320 2.526; C 2.315 -0.043 3.055; C 0.416 -2.095 0.358; C 0.517 -1.829 -1.045; C 1.557 -0.866 -1.235; H 2.907 0.161 0.238; H 0.719 -1.507 3.055; H 2.319 -2.183 2.753; H 3.319 0.106 2.627; H 2.424 -0.079 4.150; H 1.708 0.838 2.794; H -0.276 -2.792 0.829; H -0.090 -2.282 -1.828; H 1.882 -0.452 -2.189; C -2.091 0.509 0.247; C -1.345 1.039 1.353; C -1.561 0.740 2.814; C -2.192 -0.624 3.081; C -0.393 1.967 0.815; C -0.549 2.009 -0.608; C -1.600 1.104 -0.959; H -2.897 -0.221 0.311; H -0.592 0.814 3.333; H -2.200 1.531 3.246; H -1.599 -1.425 2.613; H -3.212 -0.683 2.670; H -2.258 -0.825 4.161; H 0.320 2.551 1.397; H 0.028 2.622 -1.299; H -1.964 0.904 -1.966", "notes_on_the_results": {"doubts": ["In PBE0-D3(BJ) and r²SCAN-D4, Ru(EtCp)2⁺ at the neutral's structure slid away from the electronic state that it started in."]}, "run_times": ["ωB97X-D3(BJ) relaxations of a neutral species, with its vibrations, and its single points in four functionals and with spin–orbit coupling, and its ions at that structure, its Hartree–Fock orbitals and its dipole in small fields, in PySCF (33 atoms): 4,318 s on 16 vCPUs (AMD EPYC).", "ωB97X-D3(BJ) single points of a neutral and its cation, with the neutral's Hartree–Fock orbitals and G0W0 levels, in PySCF (33 atoms): 660 s on 32 vCPUs (AMD EPYC)."]}